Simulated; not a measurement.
{"formula": "Cu2ZnSnTe3Se", "space_group": "Cm", "property": "electronic permittivity and Born charges", "method": {"name": "HSE06 perturbation theory, with the ions held, on the structure from r²SCAN+rVV10", "program": "dft", "known_error": "In our tests of HSE06 on 19 crystals without moments, the electronic permittivity was typically 2% from the measured one, and at worst 35% too low."}, "notes": ["HSE06, or a U, can also open a gap in a crystal that is really a metal, and an insulator's response then doesn't apply to it.", "The structure's stability wasn't tested in HSE06.", "The remaining notes are on the crystal's structure and ground state.", "The ground state's two gaps alone don't show whether spin–orbit coupling has inverted the bands.", "r²SCAN+rVV10 puts Cu's and Ag's filled d levels too high, so such a compound's gap is typically 0.6 to 1.1 eV too narrow, and can close."], "caution": "Some of these results are doubtful; see the notes after them.", "structure": {"cell": {"a": 8.444, "b": 8.486, "c": 7.312, "beta": 125.16}, "sites": [["Cu", "4b", 0, 0.2371, 0], ["Zn", "2a", 0.48, 0, 0.4782], ["Sn", "2a", 0.0043, 0, 0.483], ["Te", "2a", 0.5993, 0, 0.2122], ["Te", "4b", 0.1306, 0.2619, 0.7618], ["Se", "2a", 0.1218, 0, 0.2209]], "relaxed_in": "r²SCAN+rVV10", "starting_structure": "a calculated one from the Open Quantum Materials Database"}, "values": {"electronic_permittivity": null, "refractive_index": null, "principal_refractive_indices": null, "birefringence": null, "reflectance_below_the_gap": null, "electronic_polarisability_Å3_per_formula_unit": null, "electronic_permittivity_tensor": null, "born_charges_e": null}, "ground_state": {"method": "r²SCAN+rVV10", "program": "dft", "energy_above_hull_meV_per_atom": 42, "magnetic_order": "none"}, "notes_on_the_results": {"notes": ["The numbers that follow are only as calculated, and are too unsure to count as results. The response to a field didn't converge with the k-points of our usual mesh, and no finer one was run.", "Electronic permittivity ε∞, with the ions held: 9.38 along b, and from 8.82 to 9.92 in the plane of a and c, with a mean of 9.37. Well below the gap and above the vibrations, the mean gives a refractive index of 3.061, and the birefringence is 0.179.", "Born charges in e, as means over directions: Cu +0.85, Zn +2.20 (principal values +1.99, +2.21 and +2.40), Sn +2.73, Te1 −1.50 (principal values −2.32, −1.11 and −1.08), Te2 −1.51 (principal values −2.23, −1.40 and −0.89), Se −2.11 (principal values −2.84, −1.93 and −1.55).", "The crystal has no gap in r²SCAN+rVV10, and a separate run found one of 0.40 eV in HSE06. Band gap in HSE06, with spin–orbit coupling: 0.25 eV, against 0.40 eV without it. With it the least direct gap is 0.37 eV.", "Where the gap without exact exchange is narrow or closed, as it is here, HSE06's electronic permittivity can be far off."]}, "run_times": {"this_property": ["HSE06 single point (8 atoms, 36 k-points): 25 s on 16 vCPUs (AMD EPYC).", "HSE06 DFPT permittivity and Born charges with their ground state (8 atoms, 36 k-points): 25 min on 16 vCPUs (AMD EPYC).", "Together these used 6.8 vCPU-hours."]}}